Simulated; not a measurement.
{"formula": "Ni2NbSn", "space_group": "P6_3/mmc", "property": "optical response and colour of a metal", "method": {"name": "r²SCAN", "program": "dft", "known_error": "In our tests on 21 metals, its reflectance near 633 nm missed the measured one by 4 percentage points in the median, but by 19 to 28 in copper, TiN and AuAl₂, and in an earlier test by 38 in VN."}, "notes": ["The spectrum is that of independent particles, without local fields or spin–orbit coupling. The free electrons' damping isn't calculated, but taken as 0.1 eV. The transitions between bands are smeared by 0.1 eV, and their lifetimes, which would smooth peaks and dips, are left out.", "A reflectance is a flat surface's at normal incidence, and the colour is that of its mirror reflection in daylight. They and ε are means over polarisations. The film is free-standing and has that mean ε, and the sunlight is AM1.5G. The sphere is far smaller than the wavelength, and a value for a range is a mean over photon energy.", "The lowest plasmon is taken as the first energy at which ε₁ rises through zero with an ε₂ under 2, or under 5 if that zero is sharp. The strongest peak of energy loss can lie far higher. Over 8 eV ε₁ often grazes zero, so the plasmon can be many eV wide, and another zero could have counted. Its energy hasn't been tested against measurement."], "caution": "The crystal's structure or ground state is in some doubt; see the notes after the results.", "structure": {"cell": {"a": 4.188, "c": 7.814}, "sites": [["Ni", "4f", "1/3", "2/3", 0.5941], ["Nb", "2c", "1/3", "2/3", 0.25], ["Sn", "2a", 0, 0, 0]], "relaxed_in": "r²SCAN", "starting_structure": "a calculated one from the Alexandria database"}, "values": {"unscreened_plasma_energy_of_free_electrons_eV": 2.79, "least_unscreened_plasma_energy_over_polarisations_eV": 2.65, "polarisation_of_plasmon_and_onset": "none, as they are those of the mean ε", "lowest_plasmon_eV": 16.28, "interband_onset_eV": null, "reflectance_percent": {"450 nm": 55, "550 nm": 55, "633 nm": 56, "650 nm": 56}, "permittivity_at_633_nm": {"ε1": 17, "ε2": 30}, "interband_ε2": {"0.5 eV": 18, "0.75 eV": 16, "1 eV": 31, "1.25 eV": 25, "1.5 eV": 18, "2 eV": 30, "3 eV": 22, "5 eV": 8.3}, "colour_CIELAB": {"L*": 79, "a*": 1, "b*": 0, "C*": 2}, "sunlight_absorbed_by_an_opaque_piece_percent": 47, "daylight_through_a_10_nm_film_percent": 15, "width_of_hyperbolic_range_eV": 0.0, "absorption_of_a_small_sphere_in_water_um2_per_um3": {"400 to 700 nm": 8.8, "700 to 1350 nm": 3.3}, "mean_interband_ε2_from_800_to_2500_nm": 22}, "ground_state": {"method": "r²SCAN", "program": "dft", "energy_above_hull_meV_per_atom": 41, "magnetic_order": "none"}, "notes_on_the_results": {"notes": ["The free electrons' plasma energy is 2.79 eV (2.9 across c and 2.6 along c). The mean ε₁ first rises through zero at 0.46 eV, but with an ε₂ of 26 that is too damped to count as a plasmon. The lowest zero that is sharp, or has little loss, is the plasmon at 16.28 eV.", "Up to 8 eV, the mean ε₂ of the transitions between bands has local peaks of 31 at 1.0 eV, 30 at 2.0 eV and 8.2 at 7.6 eV. It is already over 1 at 0.3 eV, the lowest energy that is looked at, so no onset is given. A clear window, in which it stays under 1 just above the plasmon, is looked for only where the plasmon lies under 5 eV.", "The absorption of a small sphere of it in water has no strong, clear peak between 0.5 and 5 eV, but rises to 65 μm² per μm³ by 5 eV. The sphere's plasmon needs ε₁ near −3.5 and a small ε₂.", "From 3.09 eV to 3.45 eV, ε₁ is negative for one polarisation and positive for another, and that is the widest of several such stretches. But to count as hyperbolic it has to be larger in size than ε₂ in both, and no such range is 0.05 eV wide. Within that stretch it comes nearest at 3.24 eV, where ε is 1.2 + 20i across c and −2.0 + 19i along c.", "The remaining notes are on the crystal's structure and ground state.", "Learned potentials relaxed some other structures of this formula and put them higher, and DFT didn't calculate them, so one may still be lower."]}, "run_times": {"this_property": ["r²SCAN single point with independent-particle optics (8 atoms, 726 k-points, 131 bands, k·p interpolation between the k-points): 1.8 min on 4 vCPUs (AMD EPYC)."]}}